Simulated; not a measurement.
{"formula": "Ga2Si2O7", "space_group": "P2_1/c", "property": "lattice thermal conductivity", "of": {"temperature_K": 300}, "method": {"name": "the phonons' Boltzmann equation with three-phonon, four-phonon and isotope scattering, and wave-like tunnelling between branches, on forces from r²SCAN", "program": "The DFT code, phono3py 4.13 and FourPhonon 1.3, with our own scripts for the force constants", "known_error": "In our test of r²SCAN near 300 K on 44 crystals that are bonded in three dimensions, it lay typically 13% above single crystals' measured values and 50% above polycrystals', and one in ten was off by a factor of 2."}, "notes": ["The crystal is taken as perfectly ordered, and any mixing of its elements on one kind of site, as in a solid solution, would usually lower the conductivity, and greatly if their masses differ widely.", "The conductivity is a mean over directions, for the perfect lattice as it is at 0 K, whether or not that survives to this temperature.", "The force constants were fitted to the forces in 70 randomly displaced supercells, with Born charges found by perturbation theory with r²SCAN.", "The strongest bonds set the cubic forces' share, which says little of a loosely held atom.", "The carriers' medians are weighted by the heat that each mode carries, and that of the free path needn't be the product of the other two. These medians follow whichever modes still carry the heat, so more scattering can raise them.", "Branches are counted from the lowest at each wavevector.", "The phonons' mesh has 315 wavevectors, and a listed mode's share of the heat is that of all its equivalent wavevectors together. The modes nearest Γ also stand for the longer waves that the mesh misses, so their shares, and those of the lowest frequencies, depend on the mesh.", "Tunnelling between branches is in the conductivity, and is left out of the shares of the heat and of the medians.", "The grains' walls are taken to scatter every phonon. The values by axis within one grain have the bulk crystal's tunnelling.", "Wavevectors q are in the reciprocal axes of the conventional cell.", "The remaining notes are on the crystal's structure and ground state.", "The gap in r²SCAN is typically 20 to 30% too narrow, by our tests."], "caution": "The crystal's structure or ground state is in some doubt; see the notes after the results.", "values": {"conductivity_W_per_m_K": 10, "conductivity_by_axis_W_per_m_K": {"a": 11, "b": 10, "c": 9.0}, "principal_conductivities_W_per_m_K": [8.7, 10, 12], "isotopically_pure_conductivity_W_per_m_K": 10, "conductivity_in_100_nm_grains_W_per_m_K": 5.6, "conductivity_by_axis_within_one_100_nm_grain_W_per_m_K": {"a": 5.7, "b": 5.6, "c": 5.3}, "frequency_below_which_heat_is_carried_in_100_nm_grains_cm-1": {"50%": 93, "90%": 238}, "percent_of_heat_by_the_lowest_three_branches_in_100_nm_grains": 63, "lattice_thermal_diffusivity_mm2_per_s": 4.1, "isochoric_heat_capacity_MJ_per_m3_K": 2.48, "heat_carriers": {"median_free_path_nm": 75, "median_speed_km_per_s": 3.7, "median_lifetime_ps": 19, "percent_of_heat_capacity_that_carries_half_the_heat": 0.57}, "frequency_below_which_heat_is_carried_cm-1": {"50%": 66, "90%": 165}, "percent_of_heat_by_frequency_cm-1": {"0 to 50": 31, "50 to 75": 25, "75 to 100": 17, "100 to 125": 11, "125 to 150": 4, "150 to 175": 2, "175 to 200": 2, "200 to 225": 1, "225 to 250": 1, "over 250": 5}, "percent_of_heat_by_branch": {"1": 26, "2": 32, "3": 20, "4": 4, "5": 4, "6": 1, "7 to 66": 12}, "modes_that_carry_the_most_heat": [{"branch": 2, "at": "q = (0, 1/5, 0)", "equivalent_wavevectors": 2, "frequency_cm-1": 32, "speed_km_per_s": 4.4, "lifetime_ps": 140, "percent_of_heat": 4.5}, {"branch": 3, "at": "q = (1/9, 0, 0)", "equivalent_wavevectors": 2, "frequency_cm-1": 63, "speed_km_per_s": 7.6, "lifetime_ps": 34, "percent_of_heat": 3.9}, {"branch": 2, "at": "q = (1/9, 0, 0)", "equivalent_wavevectors": 2, "frequency_cm-1": 36, "speed_km_per_s": 4.4, "lifetime_ps": 99, "percent_of_heat": 3.8}, {"branch": 2, "at": "q = (0, 0, 1/7)", "equivalent_wavevectors": 2, "frequency_cm-1": 36, "speed_km_per_s": 3.9, "lifetime_ps": 110, "percent_of_heat": 3.7}, {"branch": 1, "at": "q = (1/9, 1/5, 0)", "equivalent_wavevectors": 4, "frequency_cm-1": 40, "speed_km_per_s": 3.7, "lifetime_ps": 74, "percent_of_heat": 3.3}, {"branch": 3, "at": "q = (0, 1/5, 0)", "equivalent_wavevectors": 2, "frequency_cm-1": 52, "speed_km_per_s": 7.0, "lifetime_ps": 40, "percent_of_heat": 3.3}, {"branch": 1, "at": "q = (0, 1/5, 0)", "equivalent_wavevectors": 2, "frequency_cm-1": 29, "speed_km_per_s": 4.0, "lifetime_ps": 100, "percent_of_heat": 2.8}, {"branch": 1, "at": "q = (0, 0, 1/7)", "equivalent_wavevectors": 2, "frequency_cm-1": 35, "speed_km_per_s": 3.9, "lifetime_ps": 79, "percent_of_heat": 2.7}], "heat_capacity_weighted_anharmonic_linewidth_percent_of_frequency": 1.5, "cubic_forces_at_classical_thermal_displacements_percent_of_harmonic": 13, "four_phonon_percent_of_heat_carrying_phonons_scattering": 6, "tunnelling_percent_of_conductivity": 4}, "structure": {"cell": {"a": 4.74, "b": 9.414, "c": 5.525, "beta": 102.31}, "sites": [["Ga", "4e", 0.3486, 0.1823, 0.6462], ["Si", "4e", 0.152, 0.6014, 0.3321], ["O", "2a", 0, 0, 0], ["O", "4e", 0.1029, 0.2091, 0.3102], ["O", "4e", 0.2991, 0.5085, 0.1506], ["O", "4e", 0.4044, 0.7018, 0.502]], "relaxed_in": "r²SCAN", "starting_structure": "a calculated one from the Alexandria database"}, "ground_state": {"method": "r²SCAN", "program": "dft", "energy_above_hull_meV_per_atom": 32, "magnetic_order": "none"}, "notes_on_the_results": {"notes": ["The direction of the lowest principal value lies 20° from c.", "The conductivity would be 6% higher without four-phonon scattering, and unchanged in the relaxation-time approximation.", "Our own correction for the longest sound waves, which phono3py's mesh samples poorly, gives 18% of the conductivity.", "Tunnelling isn't calculated again for the mean values without four-phonon scattering, with one isotope of each element and in grains, but is held at 0.37 W/(m K).", "By the fitted force constants, the lowest optical mode at Γ is 101 cm⁻¹, with 74% of its kinetic energy on Ga and 19% on O; and the lowest mode of the waves that double the cell, at q = (0, 1/2, 0), is 68 cm⁻¹, moving the atoms mostly along c, with 53% of its kinetic energy on Ga, 32% on O and 15% on Si.", "A separate calculation of its harmonic spectrum, by frozen waves, found no imaginary mode at its own wavevectors.", "The remaining notes are on the crystal's structure and ground state.", "Learned potentials relaxed some other structures of this formula and put them higher, and DFT didn't calculate them, so one may still be lower."]}, "run_times": {"this_property": ["Drawing of randomly displaced supercells: 3 s on 4 vCPUs (Intel Xeon).", "r²SCAN single point, 73 runs: from 10 s (66 atoms, 4 k-points) to 2.4 min (88 atoms, 2×2×2 k-mesh) on 4 vCPUs, summing to 45 min.", "r²SCAN single point (66 atoms, 12 k-points): 10 s on 16 vCPUs (AMD EPYC).", "r²SCAN DFPT permittivity and Born charges with their ground state (22 atoms, 40 k-points, further k-points of its own for the field's response): 37 s on 4 vCPUs (Intel Xeon 6975P-C).", "phono3py and FourPhonon, phonon Boltzmann transport with three-phonon scattering and randomly sampled four-phonon processes, after a fit of force constants to given forces (22 atoms, 315 three-phonon q-points): 6.0 min on 16 vCPUs (AMD EPYC).", "Together these used 4.7 vCPU-hours."]}}